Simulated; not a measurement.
{"formula": "VMnRuZn", "space_group": "F-43m", "property": "plasma frequency and Fermi velocity", "method": {"name": "r²SCAN", "program": "The DFT code and BoltzTraP2 26.3.1", "known_error": "In our tests on 28 metals, its plasma frequencies missed the measured ones by 13% in the median and were mostly too high, most of all in the magnets Fe and FeSn, at 1.7 and 2.6 times the measured."}, "notes": ["BoltzTraP2 interpolated the bands from 145 irreducible k-points. The sums over the Fermi surface are at 300 K, without spin–orbit coupling. The plasma frequency is Drude's, unscreened. All electrons are taken to have one mean free path λ, which isn't calculated. Correlations that make electrons heavier are left out.", "These are the figures of the magnetic order that is given, and can change much with that order.", "The remaining notes are on the crystal's structure and ground state.", "r²SCAN can give a metal moments that are too large, or that the real one lacks, and can choose the wrong order."], "structure": {"cell": {"a": 5.978}, "sites": [["V", "4a", 0, 0, 0], ["Mn", "4c", 0.25, 0.25, 0.25], ["Ru", "4d", 0.75, 0.75, 0.75], ["Zn", "4b", 0.5, 0.5, 0.5]], "relaxed_in": "r²SCAN", "starting_structure": "a calculated one from the Open Quantum Materials Database"}, "values": {"plasma_frequency_eV": 3.81, "rms_fermi_velocity_1e5_m_per_s": 3.1, "resistivity_times_mean_free_path_1e-16_ohm_m2": 12.1, "spin_polarisation_of_current_percent": -36}, "ground_state": {"method": "r²SCAN", "program": "dft", "energy_above_hull_meV_per_atom": 65, "magnetic_order": "ferrimagnetic"}, "notes_on_the_results": {"notes": ["The mean plasma frequency is 2.16 eV for the majority spin and 3.14 eV for the minority spin, which add in squares. In these sums the two spins have 0.16 and 0.61 states per eV and atom, with root-mean-square velocities of 3.83 and 2.88 × 10⁵ m/s. With one relaxation time, the current's spin polarisation is 36%, in favour of the minority spin."]}, "run_times": {"this_property": ["r²SCAN single point with band energies, 3 runs (4 atoms, 16×16×16 k-mesh, spin-polarised): from 26 s (bands at 56 k-points) to 45 s (bands at 320 k-points) on 4 vCPUs (Intel Xeon), summing to 1.7 min.", "BoltzTraP2, band interpolation and Boltzmann transport, 2 runs (4 atoms, 6 bands): 6 s (56 irreducible k-points) and 8 s (145 irreducible k-points) on 4 vCPUs (AMD EPYC).", "Together these used 7.7 vCPU-minutes."]}}